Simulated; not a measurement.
{"formula": "Mn3Pd3Pt2", "space_group": "Cmmm", "property": "relaxed structure and formation energy", "method": {"name": "r²SCAN", "program": "our DFT code", "known_error": "On magnetic metals in our tests, it missed measured formation enthalpies by 0.08 eV per atom and volumes by 2% on average. Its competing phases and elements may have used any of our builds. Put on one zero, their energies agreed within 0.13 meV per atom in nine of ten, but about one magnetic run in fifty ended in another state."}, "notes": ["A learned potential took the relaxation's first steps, and DFT finished it. No distortion of lower symmetry was looked for, except any that an order of spins or orbitals brings, so the crystal may be unstable against one.", "The values with spin–orbit coupling rest on a further run, with no atom moved and the spins started along c. All the others leave it out. In our tests on six compounds, our DFT code and VASP differed by 0.01 eV per atom on average in the coupling's effect on the formation energy.", "The hull is built from a list of measured and predicted phases of these elements, in the same method. Most of those were relaxed by a learned potential and then loosely by DFT, which in a few left the potential's cell as it was.", "In our tests the cohesive energies of 22 transition metals missed by 0.4 eV per atom on average, and a compound carries its elements' errors in proportion.", "The states at the Fermi level are averaged over about 0.1 eV.", "A label such as Mn1 counts that element's sites, in the structure's order.", "The formation energy is relative to antiferromagnetic δ-Mn (lower in r²SCAN than its usual form), fcc Pd (ferromagnetic in r²SCAN, unlike the real metal; the moments lower that metal by about 10 meV per Pd atom) and fcc Pt.", "Our list of phases has no other structure of this formula, so none was compared.", "r²SCAN can give a metal moments that are too large, or that the real one lacks, and can choose the wrong order.", "r²SCAN's large moments on Mn made several metals' volumes over 5% too large in our tests."], "values": {"formation_energy_eV_per_atom": -0.554, "energy_above_hull_meV_per_atom": 8, "cohesive_energy_eV_per_atom": 4.72, "band_gap_eV": 0.0, "states_at_fermi_level_per_eV_per_atom": 0.41, "unenhanced_sommerfeld_coefficient_mJ_per_K2_per_mol_of_atoms": 0.97, "density_g_per_cm3": 12.25, "volume_Å3_per_atom": 14.81, "magnetic_order": "ferrimagnetic", "kind_of_order_is_decided_in_this_method": true, "net_moment_μB_per_formula_unit": 4.17, "formation_energy_with_spin_orbit_eV_per_atom": -0.54, "band_gap_with_spin_orbit_eV": 0.0, "states_at_fermi_level_with_spin_orbit_per_eV_per_atom": 0.42, "dimensions_of_bonding": 3, "is_polar": false, "nearest_neighbours_Å": {"Mn–Pd": 2.66, "Mn–Pt": 2.74}, "neighbours": {"Mn1": "4 Pd at 2.66 Å, 4 Pt at 2.74 Å and 4 Mn at 2.87 Å [cuboctahedron]", "Mn2": "6 Pd (2 at 2.73 and 4 at 2.74 Å), 4 Pt at 2.74 Å and 2 Mn at 2.87 Å [cuboctahedron]", "Pd1": "4 Mn at 2.73 Å, 4 Pt at 2.74 Å and 4 Pd at 2.81 Å [cuboctahedron]", "Pd2": "6 Mn (2 at 2.66 and 4 at 2.74 Å), 4 Pt at 2.80 Å and 2 Pd at 2.81 Å [cuboctahedron]", "Pt": "6 Mn at 2.74 Å and 6 Pd (2 at 2.74 and 4 at 2.80 Å) [cuboctahedron]"}, "shortest_distances_of_other_pairs_Å": {"Pt–Pt": 3.77}, "lowest_mixture_of_other_formulas": [{"formula": "MnPd3", "space_group": "I4/mmm", "share_of_atoms": 0.5, "formation_energy_eV_per_atom": -0.364, "structure_is_from": "the Materials Project"}, {"formula": "MnPt", "space_group": "P4/mmm", "share_of_atoms": 0.5, "formation_energy_eV_per_atom": -0.76, "structure_is_from": "the Materials Project"}], "energy_above_that_mixture_meV_per_atom": 8}, "structure": {"cell": {"a": 7.549, "b": 7.931, "c": 3.957}, "sites": [["Mn", "2a", 0, 0, 0], ["Mn", "4j", 0, 0.2628, 0.5], ["Pd", "2b", 0.5, 0, 0], ["Pd", "4h", 0.2359, 0, 0.5], ["Pt", "4e", 0.25, 0.25, 0]], "relaxed_in": "r²SCAN", "before_relaxation": {"source": "a calculated one from the Open Quantum Materials Database", "space_group": "Cmmm", "cell": {"a": 7.265, "b": 8.183, "c": 4.064}, "sites": [["Mn", "2a", 0, 0, 0], ["Mn", "4j", 0, 0.2736, 0.5], ["Pd", "2b", 0.5, 0, 0], ["Pd", "4h", 0.2241, 0, 0.5], ["Pt", "4e", 0.25, 0.25, 0]]}}, "run_times": {"relaxation_and_ground_state": ["The learned potential PET-OMat, first guess at the structure, which DFT may not use (8 atoms): 9 s on 4 vCPUs (AMD EPYC).", "Our DFT code, r²SCAN single point, 11 runs (8 atoms, spin-polarised): from 14 s (90 k-points) to 31 s (300 k-points, light settings) on 4 vCPUs (Intel Xeon), summing to 4.1 min.", "Our DFT code, r²SCAN single point, 15 runs (spin-polarised): from 14 s (16 atoms, 144 k-points, light settings) to 51 s (16 atoms, 192 k-points, light settings) on 16 vCPUs (Intel Xeon), summing to 6.3 min.", "Our DFT code, r²SCAN relaxation, 3 runs (8 atoms, spin-polarised): from 14 s (300 k-points, 6 steps) to 31 s (800 k-points, 4 steps) on 16 vCPUs (Intel Xeon), summing to 62 s.", "Our DFT code, r²SCAN single point with band energies (8 atoms, 800 k-points, bands at 283 k-points, spin-polarised): 27 s on 16 vCPUs (Intel Xeon).", "Our DFT code, r²SCAN single point with density of states (8 atoms, 192 k-points, 1,536-point k-mesh for the density of states, spin-polarised): 12 s on 16 vCPUs (Intel Xeon).", "Our DFT code, r²SCAN+SOC single point with density of states (8 atoms, 192 k-points, 1,536-point k-mesh for the density of states): 48 s on 16 vCPUs (Intel Xeon).", "Together these used 2.6 vCPU-hours."]}}